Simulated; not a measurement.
{"formula": "Rb3Ca2PaTe6", "space_group": "C2/m", "property": "orbital make-up of the electronic states", "method": {"name": "r²SCAN+rVV10, with Löwdin's projections of the states", "program": "our DFT code", "known_error": "In our tests on 61 crystals, our DFT code and VASP agreed within 0.05 eV on a centre and 1 point on a share nine times in ten, but another choice of orbitals often changes a share by 10 to 60% of itself, and typically moves a centre by 0.1 eV, or by 0.3 for an early metal's d and 0.7 for a metal's p."}, "notes": ["Our DFT code projects the states on free atoms' orbitals, made orthogonal by Löwdin's method, and our own script averages over energy, so counts and shares are approximate.", "A shell's centre is the mean energy of the middle 80% of its filled states, over all its element's atoms, and its marks are the means around their 10% and 90% points. Its count includes its share of the bonds, so a formally empty shell has one too.", "Energies are from the valence-band top, and states are counted down to −12 eV, or −17 for Rb 4p, Pa 6d, Te 5s and Te 5p. A shell may have gaps between its marks, so its centre is a mean and needn't be a level. Weight in a distant band can pull a mark far out, and the centre too.", "In reality the 5f states of Pa are much changed by spin–orbit coupling and by correlation, which are left out, so their figures are only a rough guide.", "The shares of the highest filled and the lowest empty state are means over any states that are degenerate with them. Those within 0.3 eV can differ, since a flatter band nearby can outweigh that state.", "The rest of the states lies in shells that aren't named, such as most elements' outer s, or in no orbital, as between the atoms. Most metals' empty p shells aren't projected on, so their neighbours' counts and shares take in part of that weight.", "The empty d shell of Ca is projected on for the shares, and not for the counts.", "The d shells of Ca and Pa are wide enough to take in part of the neighbours' states, so their weight in the filled states can be too high.", "These states are calculated without spin–orbit coupling, which would split Rb 4p and Te 5p.", "The remaining notes are on the crystal's structure and ground state.", "Few compounds of Pa have been made, so a missing competing phase is likelier than usual.", "The gap in r²SCAN+rVV10 is typically 20 to 30% too narrow, by our tests.", "With spin–orbit coupling a gap in r²SCAN+rVV10 is usually too narrow, so it needn't be nearer the real one than the gap without."], "structure": {"cell": {"a": 7.898, "b": 13.668, "c": 8.798, "beta": 107.35}, "sites": [["Rb", "2a", 0, 0, 0], ["Rb", "4g", 0, 0.3272, 0], ["Ca", "4h", 0, 0.1658, 0.5], ["Pa", "2d", 0, 0.5, 0.5], ["Te", "4i", 0.2523, 0, 0.7046], ["Te", "8j", 0.2258, 0.3414, 0.702]], "relaxed_in": "r²SCAN+rVV10", "starting_structure": "a calculated one from the Alexandria database"}, "values": {"filled_shells": {"Rb 4p": {"electrons_per_atom": 6.0, "centre_eV": -10.67, "lower_mark_eV": -10.9, "upper_mark_eV": -10.2}, "Pa 6d": {"electrons_per_atom": 2.8, "centre_eV": null, "lower_mark_eV": null, "upper_mark_eV": -1.1}, "Pa 5f": {"electrons_per_atom": 1.7, "centre_eV": -0.52, "lower_mark_eV": -1.3, "upper_mark_eV": -0.1}, "Te 5s": {"electrons_per_atom": 1.8, "centre_eV": -9.46, "lower_mark_eV": -10.2, "upper_mark_eV": -9.1}, "Te 5p": {"electrons_per_atom": 4.9, "centre_eV": -1.06, "lower_mark_eV": -2.2, "upper_mark_eV": -0.2}}, "shares_within_0.3_eV_of_the_valence_band_top_percent": {"Te 5p": 84, "Pa 5f": 9, "Ca 3d": 4, "Pa 6d": 1, "the rest": 2}, "shares_within_0.3_eV_of_the_conduction_band_bottom_percent": {"Pa 5f": 93, "Te 5p": 4, "Ca 3d": 1, "the rest": 1}, "shares_of_the_highest_filled_state_percent": {"Te 5p": 68, "Pa 5f": 31, "the rest": 1}, "shares_of_the_lowest_empty_state_percent": {"Pa 5f": 98, "Ca 3d": 1, "the rest": 1}}, "ground_state": {"method": "r²SCAN+rVV10", "program": "our DFT code", "energy_above_hull_meV_per_atom": 0, "magnetic_order": "none"}, "notes_on_the_results": {"notes": ["Part of Pa 6d lies far down, among the s bands, which pull its lower mark down to −9.5 eV, and can pull its centre too, which comes out at −2.64 eV, so neither is given as a value.", "The highest energy at which Rb 4p holds most of the states is −10.53 eV, and the next band begins 0.35 eV above that."]}, "run_times": {"this_property": ["Our DFT code, r²SCAN+rVV10 single point with density of states, 2 runs (12 atoms, 48 k-points, 567-point k-mesh for the density of states): 35 to 77 s each on 16 vCPUs.", "Of these, the runs added for the analysis of the shells (methods run: r²SCAN+rVV10) used 9.3 vCPU-minutes.", "Of these, the runs added for the analysis of the band edges (methods run: r²SCAN+rVV10) used 21 vCPU-minutes.", "A calculation may also rest on runs that weren't added for it."]}}